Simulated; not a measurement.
{"formula": "ScW2", "space_group": "P6_3/mmc", "property": "relaxed structure and formation energy", "method": {"name": "r²SCAN", "program": "our DFT code", "known_error": "On alloys and other crystals with few anions or none in our tests, it missed measured formation enthalpies by 0.05 eV per atom and volumes by 1.5% on average. Its competing phases and elements may have used any of our builds. Put on one zero, their energies agreed within 0.13 meV per atom in nine of ten, but about one magnetic run in fifty ended in another state."}, "notes": ["A learned potential took the relaxation's first steps, and DFT finished it. No distortion of lower symmetry was looked for, except any that an order of spins or orbitals brings, so the crystal may be unstable against one.", "The values with spin–orbit coupling rest on a further run, with no atom moved. All the others leave it out. In our tests on six compounds, our DFT code and VASP differed by 0.01 eV per atom on average in the coupling's effect on the formation energy.", "The hull is built from a list of measured and predicted phases of these elements, in the same method. Most of those were relaxed by a learned potential and then loosely by DFT, which in a few left the potential's cell as it was.", "In our tests the cohesive energies of 22 transition metals missed by 0.4 eV per atom on average, and a compound carries its elements' errors in proportion.", "The states at the Fermi level are averaged over about 0.1 eV.", "A label such as W1 counts that element's sites, in the structure's order.", "The formation energy is relative to hcp Sc (ferromagnetic in r²SCAN, unlike the real metal; the moments lower that metal by about 40 meV per Sc atom) and bcc W."], "caution": "Some of these results are doubtful; see the notes after them.", "values": {"formation_energy_eV_per_atom": 0.102, "energy_above_hull_meV_per_atom": 102, "cohesive_energy_eV_per_atom": 6.55, "band_gap_eV": 0.0, "states_at_fermi_level_per_eV_per_atom": 1.12, "unenhanced_sommerfeld_coefficient_mJ_per_K2_per_mol_of_atoms": 2.64, "density_g_per_cm3": 12.41, "volume_Å3_per_atom": 18.4, "magnetic_order": "none", "formation_energy_with_spin_orbit_eV_per_atom": 0.115, "band_gap_with_spin_orbit_eV": 0.0, "states_at_fermi_level_with_spin_orbit_per_eV_per_atom": 1.09, "dimensions_of_bonding": 3, "is_polar": false, "nearest_neighbours_Å": {"W–W": 2.65, "Sc–W": 3.1}, "neighbours": {"Sc": "12 W (3 at 3.10, 6 at 3.16 and 3 at 3.18 Å) and 4 Sc (1 at 3.25 and 3 at 3.31 Å)", "W1": "6 W at 2.69 Å and 6 Sc at 3.18 Å [icosahedron]", "W2": "6 W (2 at 2.65, 2 at 2.69 and 2 at 2.78 Å) and 6 Sc (2 at 3.10 and 4 at 3.16 Å) [icosahedron]"}, "lowest_mixture_of_other_formulas": [{"formula": "W", "share_of_atoms": 0.667}, {"formula": "Sc", "share_of_atoms": 0.333}], "energy_above_that_mixture_meV_per_atom": 102}, "structure": {"cell": {"a": 5.431, "c": 8.643}, "sites": [["Sc", "4f", "1/3", "2/3", 0.0622], ["W", "2a", 0, 0, 0], ["W", "6h", 0.8296, 0.6592, 0.25]], "relaxed_in": "r²SCAN", "before_relaxation": {"source": "a calculated one from the Alexandria database", "space_group": "P6_3/mmc", "cell": {"a": 5.438, "c": 8.716}, "sites": [["Sc", "4f", "1/3", "2/3", 0.0621], ["W", "2a", 0, 0, 0], ["W", "6h", 0.8295, 0.659, 0.25]]}}, "notes_on_the_results": {"notes": ["Another structure of this formula, one from OQMD in space group Fd-3m, lies 16 meV per atom below the crystal. That structure has a formation energy of 0.086 eV per atom and 18.4 Å³ per atom, and is listed with 6 atoms in its primitive cell. On its own mesh of k-points, that structure's gap is zero in r²SCAN.", "No lower state came from starting with parallel or opposed spins."]}, "run_times": {"relaxation_and_ground_state": ["The learned potential PET-MAD, first guess at the structure, which DFT may not use (12 atoms): 14 s on 4 vCPUs (AMD EPYC).", "Our DFT code, r²SCAN single point, 15 runs (12 atoms): from 8 s (196 k-points, light settings) to 42 s (196 k-points, spin-polarised, light settings) on 4 vCPUs (Intel Xeon), summing to 6.1 min.", "Our DFT code, r²SCAN single point, 3 runs (spin-polarised, light settings): from 31 s (24 atoms, 96 k-points) to 43 s (12 atoms, 196 k-points) on 16 vCPUs (Intel Xeon), summing to 1.8 min.", "Our DFT code, r²SCAN relaxation (12 atoms, 245 k-points, 5 steps): 9 s on 16 vCPUs (Intel Xeon).", "Our DFT code, r²SCAN single point with band energies (12 atoms, 245 k-points, bands at 95 k-points): 12 s on 16 vCPUs (Intel Xeon).", "Our DFT code, r²SCAN single point with density of states (12 atoms, 108 k-points, 864-point k-mesh for the density of states): 26 s on 4 vCPUs (Intel Xeon).", "Our DFT code, r²SCAN+SOC single point with density of states (12 atoms, 108 k-points, 864-point k-mesh for the density of states): 28 s on 16 vCPUs (Intel Xeon).", "Together these used 69 vCPU-minutes."]}}